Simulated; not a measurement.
{"formula": "Ti2AuZn3", "space_group": "Fmmm", "property": "Bader charges", "method": {"name": "r²SCAN, with Bader's analysis of the density", "program": "our DFT code", "known_error": "In our tests on over 100 crystals, our DFT code's and VASP's mean charges of an element differed by 0.01 e in the median, and by about 0.3 e at most, in perchlorates, where our DFT code's match a calculation with all the electrons."}, "notes": ["Sites are numbered by element in the order of the structure's list, and are given only where an element's atoms differ by 0.05 e or more.", "A Bader charge is not an oxidation state: in a salt it's usually smaller, and in an alloy it also counts how the atoms share the space.", "Our own script averages the atoms' charges, and gives any maximum of the density on a bond between two like atoms of a non-metal or metalloid to those atoms.", "Electrons between the atoms, as in an electride, count as an atom's unless the density has a maximum there.", "The values leave out spin–orbit coupling.", "The remaining notes are on the crystal's structure and ground state.", "r²SCAN can give a metal moments that are too large, or that the real one lacks, and can choose the wrong order."], "caution": "The crystal's structure or ground state is in some doubt; see the notes after the results.", "structure": {"cell": {"a": 5.75, "b": 8.637, "c": 14.991}, "sites": [["Ti", "8f", 0.25, 0.25, 0.25], ["Ti", "8g", 0.2462, 0, 0], ["Au", "8i", 0, 0, 0.1666], ["Zn", "8i", 0, 0, 0.3369], ["Zn", "16m", 0, 0.2448, 0.4187]], "relaxed_in": "r²SCAN", "starting_structure": "a calculated one from the Alexandria database"}, "values": {"mean_charges_e": {"Ti": 1.29, "Au": -1.47, "Zn": -0.37}, "charges_of_unlike_sites_e": {"Ti1": 1.31, "Ti2": 1.26, "Zn1": -0.26, "Zn2": -0.42}, "mean_basin_volumes_Å3": {"Ti": 11.5, "Au": 23.3, "Zn": 15.6}}, "ground_state": {"method": "r²SCAN", "program": "our DFT code", "energy_above_hull_meV_per_atom": 35, "magnetic_order": "antiferromagnetic", "kind_of_order_is_decided_in_this_method": false}, "notes_on_the_results": {"notes": ["The remaining notes are on the crystal's structure and ground state.", "The magnetic order is undecided, since the lowest states are too close to rank with confidence."]}, "run_times": {"this_property": ["Our DFT code, r²SCAN single point with Bader charges (24 atoms, 240 k-points, spin-polarised): 3.9 min on 16 vCPUs (AMD EPYC)."]}}